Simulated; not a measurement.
{"formula": "MgCdO2", "space_group": "R-3m", "property": "point defect", "of": {"defect": "Li on Mg's site"}, "method": {"name": "HSE06 supercell at one k-point, with the atoms held where r²SCAN left them after a search in PBEsol, and corrected for its size", "program": "VASP 6.6.1, with our DFT code for the band gap and the permittivities, and pydefect 0.10.1 for the correction", "known_error": "Only two deep acceptors' levels were checked, which were 0.06 and 0.13 eV deeper than measured; it binds localised holes less deeply than our study in r²SCAN, by up to 2 eV in the widest gaps."}, "notes": ["Charges from +1 to −1 were calculated, in a supercell of 72 atoms whose images lie 9.5 Å apart. There, at one mean-value k-point, away from Γ, VASP relaxed nine defect structures with PBEsol, and then, with r²SCAN, the best at each charge that the defect held. A relaxation stops, often at its first step in the second functional, once it is predicted to gain under 4 meV more in the first or 8 meV in the second, and that gain is counted. One that runs out of steps may have up to 50 meV left. The size correction (after Kumagai and Oba) uses a static permittivity of 13.5 to 14.9 by axis.", "This Li has no valence electron left to give once the defect's charge is −1, so at +1 the further holes are on the host's atoms. Only the nearest neighbours are listed, so longer bonds may be left out.", "The remaining notes are on the crystal's structure and ground state.", "The gap of an oxide of Zn, Cd, In or tetravalent Sn in r²SCAN is often half the real one."], "caution": "Some of these results are doubtful; see the notes after them.", "structure": {"cell": {"a": 3.139, "c": 15.717}, "sites": [["Mg", "3a", 0, 0, 0], ["Cd", "3b", 0, 0, 0.5], ["O", "6c", 0, 0, 0.2604]], "relaxed_in": "r²SCAN", "starting_structure": "a calculated one from the Open Quantum Materials Database"}, "values": {"host_band_gap_eV": 2.93, "stable_charges": [1, 0, -1], "transition_levels": [{"charges": "+1/0", "above_valence_band_eV": null, "below_conduction_band_eV": null}, {"charges": "0/-1", "above_valence_band_eV": null, "below_conduction_band_eV": null}]}, "ground_state": {"method": "r²SCAN", "program": "our DFT code", "energy_above_hull_meV_per_atom": 59, "magnetic_order": "none"}, "notes_on_the_results": {"notes": ["VASP then ran HSE06 on three of the defect's structures and on the perfect cell, with the atoms held. Those are the states that were stable in r²SCAN or might become so, and the hybrid hasn't tested any other charge. The valence-band top is the perfect cell's highest level, moved by r²SCAN's step from its k-point to the true top, and the gap of 2.9 eV is HSE06's by our DFT code.", "A carrier is widely spread in the hybrid. In so small a cell its exchange with itself and the size correction then make its level too deep, so that isn't settled. In our tests such acceptors came out 0.15 to 0.35 eV deeper than measured.", "As the Fermi level rises through the gap, the defect's charge goes from +1 to 0, then −1. (+1/0) isn't settled, and came out 0.39 eV above the valence-band top and 2.54 eV below the conduction-band bottom. (0/−1) isn't settled, and came out 0.40 eV above the valence-band top and 2.53 eV below the conduction-band bottom.", "Counting from the valence-band top, the study from r²SCAN's energies, in the same gap, has (+1/0) unsettled at 0.03 eV; (0/−1) at 0.70 eV. That study's energy at a charge of 0 isn't plain r²SCAN's, whose self-interaction tends to spread a carrier. The trapped hole's energy is taken from its orbital, as calculated in the same structure without that carrier.", "At a charge of −1, it has 6 O at 2.21 to 2.24 Å, where Mg had 6 O at 2.14 Å. At a charge of 0, with one unpaired electron and 42% of the atoms' spin on one O, it has 5 O at 2.05 to 2.24 Å, where Mg had 6 O at 2.14 Å (of which 1 O is now 2.51 Å away). At a charge of +1, it has 6 O at 1.97 to 2.32 Å, where Mg had 6 O at 2.14 Å, and lies 0.3 Å off the site, and two O have formed a bond of 1.56 Å.", "At a charge of +1, HSE06 leaves a force of 0.8 eV/Å, net of any in the perfect cell, on an atom, so that state might gain up to some tenths of an eV by relaxing. At a charge of 0 a carrier has a wide orbital, which in so small a cell gains up to 0.16 eV too much by exchange with itself, so it may be bound that much less. With self-interaction taken out, the study in r²SCAN traps a hole 0.70 eV from the valence-band top, at a charge of 0. Methods can differ by half an eV or more on such a carrier, even on one structure.", "HSE06 often makes so wide a gap too narrow, by a few tenths of an eV or, in the widest, by over 2 eV, so levels may lie further from one edge or both than is given, and one just inside the true gap may be missed."]}, "run_times": {"this_property": ["Our DFT code, r²SCAN single point (4 atoms, 256 k-points): 2 s on 4 vCPUs (Intel Xeon 6975P-C).", "Our DFT code, HSE06 single point with band energies (4 atoms, 256 k-points, bands at 2 k-points): 16 s on 16 vCPUs (AMD EPYC).", "Our DFT code, r²SCAN single point with band energies (4 atoms, 500 k-points, bands at 4 k-points): 9 s on 4 vCPUs (Intel Xeon Platinum 8124M).", "Our DFT code, r²SCAN DFPT Γ-point phonons, permittivity and Born charges with their ground state (4 atoms, 432 k-points, further k-points of its own for the field's response): 20 s on 4 vCPUs (Intel Xeon 6975P-C).", "pydefect, finite-size charge corrections, 16 runs: 2 to 4 s each on 4 vCPUs, summing to 37 s.", "Its runs, timed or not, include those on the perfect crystal, and the semilocal search for the defect's structures."]}}